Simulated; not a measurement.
{"formula": "LaZn3As3", "space_group": "P6_3/m", "property": "spin–orbit splittings at the band edges", "method": {"name": "r²SCAN with spin–orbit coupling", "program": "dft", "known_error": "In our tests on 11 semiconductors with no atom heavier than tellurium, r²SCAN's split-off energies were typically 5% under the measured ones (in Carrier and Wei, arXiv:cond-mat/0403409), while its gaps are usually too narrow, and its spin splittings have had only one test against measurement (Sakano et al., arXiv:1205.3005)."}, "notes": ["The bands, and so the gap, were made self-consistent with spin–orbit coupling, with no atom moved.", "The crystal has an inversion, which with time reversal keeps every level twofold, so no band's spins are split.", "Coordinates of k are in the reciprocal axes of the conventional cell."], "caution": "Some of these results are doubtful; see the notes after them.", "values": {"r²SCAN_gap_without_the_coupling_eV": 0.7, "r²SCAN_gap_with_the_coupling_eV": 0.66, "valence_top_at": "Γ", "conduction_bottom_at": "near k = (0.13, 0.42, 0)", "valence_spin_splitting_meV": 0, "valence_spin_splitting_coefficient_α_eV_Å": 0, "conduction_spin_splitting_meV": 0, "conduction_spin_splitting_coefficient_α_eV_Å": 0}, "structure": {"cell": {"a": 9.809, "c": 4.106}, "sites": [["La", "2c", "1/3", "2/3", 0.25], ["Zn", "6h", 0.3784, 0.047, 0.25], ["As", "6h", 0.4181, 0.3122, 0.25]], "relaxed_in": "r²SCAN+rVV10", "starting_structure": "a calculated one from the Alexandria database"}, "ground_state": {"method": "r²SCAN+rVV10", "program": "dft", "energy_above_hull_meV_per_atom": 64, "magnetic_order": "none"}, "notes_on_the_results": {"notes": ["Without the coupling, the valence edge at Γ has three levels within 356 meV. With it, the second pair of levels there lies 319 meV lower than the first, and the third 498 meV lower. The closest fit to one threefold level has a split-off energy of 236 meV. That doesn't count as a value, since levels so far apart may be unrelated, and fit by chance.", "Without the coupling, the conduction edge isn't a threefold level that lies clear of the other bands, so it gets no split-off energy.", "The remaining notes are on the crystal's structure and ground state.", "The crystal lies 64 meV per atom above another structure of this formula, a measured one (COD 4326722) in space group Pnma.", "At its size, the gap in r²SCAN+rVV10 is typically 20 to 40% too narrow, by our tests, and can be under half the real one."]}, "run_times": {"this_property": ["r²SCAN single point, 2 runs (14 atoms): 12 s (54 k-points) and 17 s (144 k-points) on 4 vCPUs (Intel Xeon).", "r²SCAN single point with band energies (14 atoms, 128 k-points, bands at 70 k-points): 11 s on 16 vCPUs (AMD EPYC).", "r²SCAN single point with band energies, 2 runs (14 atoms, 128 k-points): 20 s (bands at 11 k-points) and 23 s (bands at 14 k-points) on 4 vCPUs (Intel Xeon).", "r²SCAN+SOC single point with band energies (14 atoms, 63 k-points, with a search for the band edges over many further k-points): 29 s on 16 vCPUs (Intel Xeon).", "Together these used 15 vCPU-minutes."]}}